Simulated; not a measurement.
{"formula": "CaLaMo2O8", "space_group": "I-4", "property": "refractive index and optical absorption", "method": {"name": "r²SCAN+U by independent particles, moved to HSE06's gap, without excitons, local fields, phonons or spin–orbit coupling", "program": "dft", "known_error": "We have no test on magnets, and in our tests on 54 other crystals with direct gaps over 1.2 eV, it missed the refractive index measured below the gap by 3% on average."}, "notes": ["Those differ slightly, which adds to the error of any difference between the runs, and can by itself fail a check.", "In a magnet one shift for all transitions is crude, and those within an ion's own shell, which colour many such crystals, are missing. r²SCAN+U misplaces the f levels of La, so the transitions from or to them are unreliable.", "The onsets share the error of HSE06's gap. In our one test on a magnet of a 4d or 5d metal HSE06's gap was about 2 eV wider than the measured one, and in 44 magnetic insulators of 3d metals it missed by 0.7 eV on average.", "The remaining notes are on the crystal's structure and ground state.", "The gap in r²SCAN+U may be too narrow, but a U on Mo or W can also open a gap in a crystal that is really a metal.", "r²SCAN+U can choose the wrong magnetic order, or give one to a crystal that really has none.", "A U can give moments to a compound with one d electron that really has none, as it does the metal SrVO₃, and VO₂, whose ions really pair."], "caution": "Some of these results are doubtful; see the notes after them.", "values": {"refractive_index_at_long_wavelengths": 2.2, "electronic_permittivity": 4.85, "refractive_index_at_589_nm": 2.1, "refractive_index_at_589_nm_by_polarisation": {"across c": 2.16, "along c": 1.98}, "birefringence_at_long_wavelengths": 0.064, "birefringence_at_589_nm": 0.181, "abbe_number": null, "onset_of_direct_absorption_at_1_per_μm_eV": 1.42, "onset_above_band_gap_eV": 0.05, "onset_of_direct_absorption_at_10_per_μm_eV": 4.39, "direct_absorption_at_589_nm_per_μm": 0.26, "efficiency_of_an_ideal_solar_cell_0.5_μm_thick_by_direct_absorption_percent": 18.7}, "structure": {"cell": {"a": 5.324, "c": 11.545}, "sites": [["Ca", "2a", 0, 0, 0], ["La", "2c", 0, 0.5, 0.25], ["Mo", "2b", 0, 0, 0.5], ["Mo", "2d", 0, 0.5, 0.75], ["O", "8g", 0.159, 0.2338, 0.4182], ["O", "8g", 0.1558, 0.7547, 0.8316]], "relaxed_in": "r²SCAN+U (U = 2.7 eV on Mo)", "starting_structure": "a calculated one from the Alexandria database"}, "ground_state": {"method": "r²SCAN+U", "program": "dft", "energy_above_hull_meV_per_atom": 30, "magnetic_order": "antiferromagnetic"}, "notes_on_the_results": {"notes": ["Every transition is moved up by 0.35 eV, which makes the least direct gap 1.40 eV, as in HSE06. The band gap in HSE06 is 1.37 eV, and without phonons nothing is absorbed between the two.", "The transition across r²SCAN+U's least direct gap is weak: its Kane energy 2|p|²/m is 0.03 eV, as a mean over polarisations (0.00 across c and 0.09 along c). No transition at that point up to 3.0 eV higher has a mean Kane energy of 1 eV.", "The polarisations' onsets lie close together: their spread, from where one reaches 1 per μm to where all do, is 0.06 eV.", "Up to 8 eV, the mean ε₂, smoothed, has peaks of 1.2 at 1.5 eV, 5.0 at 5.7 eV and 4.5 at 6.2 eV.", "Light of 589 nm lies above the direct gap, so the index there is the real part of a complex one, which we haven't tested and which can change fast with the wavelength. The mean index rises by 0.0870 from 656 to 486 nm, for an Abbe number of 12.7, which doesn't count, since the crystal absorbs at or near those wavelengths.", "Sunlight (AM1.5G) offers 34.0 mA/cm² above the band gap of 1.37 eV, of which a film 500 nm thick on a mirror, with no reflection at its front, absorbs 19.2. With only the radiative loss of a perfect absorber with that gap, a film's efficiency would be 18.7%.", "The order of its spins splits polarisations that the given structure makes alike, so the spread of the onsets is unsure, and the birefringence may owe something to that order.", "HSE06 can hold up moments and open a false gap in a compound of a 4d or 5d metal that is really a metal, as many ruthenates and molybdates are."]}, "run_times": {"this_property": ["HSE06 single point with band energies (24 atoms, 24 k-points, bands at 5 k-points, spin-polarised): 1.9 min on 16 vCPUs (AMD EPYC).", "PBEsol+U single point, 2 runs (24 atoms, 12 k-points, spin-polarised): 11 to 15 s each on 4 vCPUs (AMD EPYC).", "PBEsol+U search for the lowest filling of the orbitals (24 atoms, 12 k-points, spin-polarised, light settings): 1.8 min on 4 vCPUs (AMD EPYC).", "HSE06 single point with band energies (24 atoms, 24 k-points, bands at 5 k-points, spin-polarised): 9.2 min on 16 vCPUs (AMD EPYC).", "r²SCAN+U single point with independent-particle optics, 2 runs (24 atoms, 128 k-points, spin-polarised): 2.5 min (1 k-point for the optics, 85 empty bands) and 51 min (125 empty bands) on 16 vCPUs (AMD EPYC).", "Together these used 18 vCPU-hours."]}}